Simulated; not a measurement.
{"formula": "LiSrPdAs2", "space_group": "I-4m2", "property": "Bader charges", "method": {"name": "r²SCAN, with Bader's analysis of the density", "program": "our DFT code", "known_error": "In our tests on over 100 crystals, our DFT code's and VASP's mean charges of an element differed by 0.01 e in the median, and by about 0.3 e at most, in perchlorates, where our DFT code's match a calculation with all the electrons."}, "notes": ["A Bader charge is not an oxidation state: in a salt it's usually smaller, and in an alloy it also counts how the atoms share the space.", "Our own script averages the atoms' charges, and gives any maximum of the density on a bond between two like atoms of a non-metal or metalloid to those atoms.", "Electrons between the atoms, as in an electride, count as an atom's unless the density has a maximum there."], "values": {"mean_charges_e": {"Li": 0.86, "Sr": 1.41, "Pd": -0.49, "As": -0.89}, "mean_basin_volumes_Å3": {"Li": 3.4, "Sr": 18.6, "Pd": 22.4, "As": 27.0}}, "structure": {"cell": {"a": 4.302, "c": 10.626}, "sites": [["Li", "2a", 0, 0, 0], ["Sr", "2c", 0, 0.5, 0.25], ["Pd", "2b", 0, 0, 0.5], ["As", "4f", 0, 0.5, 0.6315]], "relaxed_in": "r²SCAN", "starting_structure": "a calculated one from the Open Quantum Materials Database"}, "ground_state": {"method": "r²SCAN", "program": "our DFT code", "energy_above_hull_meV_per_atom": 0, "magnetic_order": "none"}, "run_times": {"this_property": ["Our DFT code, r²SCAN single point with Bader charges (5 atoms, 864 k-points): 20 s on 4 vCPUs (Intel Xeon)."]}}